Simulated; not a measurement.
{"formula": "Zr", "space_group": "P6_3/mmc", "property": "sound speeds, the Debye temperature, and rough estimates of the thermal conductivity", "method": {"name": "Christoffel's equation for sound, starting from the crystal as relaxed in MS2", "program": "VASP 6.6.1", "run_in": "MS2", "by_quantity": ["Debye temperature, longitudinal speed of sound, transverse speed of sound: MS2, from the elastic constants"], "in_general": "The elastic constants, from strained cells in the ground state's own method, give the speeds and the Debye temperature. Cahill's model gives the conductivity of a glass, and Slack's formula a rough one for the crystal, with no scattering calculated and the anharmonicity guessed from Poisson's ratio. In our test on 51 measured crystals, with r²SCAN's elastic constants, Slack's was typically off by a factor of 2.6, either way. The ground state's own program gives the stresses. Our own scripts fit the elastic constants to them, and apply the published formulas."}, "values": {"longitudinal_sound_speed_of_a_polycrystal_in_km/s": 4.86, "shear_sound_speed_of_a_polycrystal_in_km/s": 2.57, "Debye_mean_of_the_sound_speeds_in_km/s": 2.87, "highest_sound_speed_in_any_direction_in_km/s": 5.19, "lowest_sound_speed_in_any_direction_in_km/s": 2.31, "acoustic_impedance_of_a_polycrystal_in_MRayl": 31.7, "Debye_temperature_from_the_elastic_constants_in_K": 299, "least_lattice_thermal_conductivity_at_300_K_by_Cahill's_model_in_W/(m_K)": 0.64, "lattice_thermal_conductivity_at_300_K_by_Slack's_formula_in_W/(m_K)": null}, "structure": {"cell": {"a": 3.229, "c": 5.144}, "sites": [["Zr", "2c", "1/3", "2/3", 0.25]], "relaxed_in": "MS2", "starting_structure": "a measured one from the Crystallography Open Database"}, "notes_on_the_results": {"notes": ["Sound, from the elastic constants by VASP's MS2: in a polycrystal 4.86 km/s lengthwise and 2.57 in shear, from a bulk modulus of 96.8 GPa, a shear modulus of 43.1 GPa and a density of 6.52 g/cm³. Its acoustic impedance is 31.7 MRayl.", "The three waves' speeds in km/s are 4.92, 2.73 and 2.31 along a; 5.19, 2.31 and 2.31 along c. Over all directions they range from 2.31 to 5.19.", "Debye temperature: 299 K, from a mean speed of 2.87 km/s, which is over the single crystal's directions and weights the slowest waves most.", "Cahill's model gives 0.64 W/(m K) at 300 K for the conductivity that its lattice would have as a glass, which is roughly the least that it could have.", "In MS2 it is a metal, whose electrons carry and scatter heat, so Slack's estimate is left out."]}, "run_times": {"this_calculation": ["The learned potential PET-OMat, finite-difference Hessian to precondition DFT's relaxation, 4 runs (2 atoms): 1 to 11 s each on 4 vCPUs (Intel Xeon), summing to 23 s.", "VASP, MS2 relaxation in a fixed cell for the elastic constants, 2 runs (2 atoms, 10,000 k-points, 1 step): 57 to 64 s each on 16 vCPUs (AMD EPYC).", "VASP, MS2 relaxation in a fixed cell for the elastic constants, 2 runs (2 atoms, 10,000 k-points, 3 steps): 8.8 to 10 min each on 32 vCPUs.", "Together these used 11 vCPU-hours."]}}